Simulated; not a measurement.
{"property": "hyperfine couplings of a paramagnetic defect, as ESR and ENDOR would see them", "host": "monoclinic HfO₂", "formula": "HfO2", "defect": "Sc on a site of Hf", "symbol": "Sc_Hf", "charge": 1, "spin_S": "1", "method": "Every coupling is calculated by DFT, and not measured, in the plane-wave PAW program VASP 6.6.1 (a patched build), with the tensors as in Szász, Hornos, Marsman and Gali (Phys. Rev. B 88, 075202). Each is under its method's name: the screened hybrid HSE06; DD-PBE0, an unscreened hybrid with a share of 1/ε∞ = 0.22 of exact exchange (with ε∞ from r²SCAN in our DFT code); the meta-GGA r²SCAN; or the GGA PBEsol. With less exact exchange a trapped carrier tends to spread further. The cell has 144 sites, on r²SCAN's lattice from our DFT code, with the Γ point alone, a cutoff of 400 eV and the PAW files Hf_sv, O and Sc_sv. The starting structure and the spin came from an earlier search over sites, shapes and spins, in r²SCAN and HSE06 in our DFT code. HSE06 relaxed it at that spin, aiming at forces under 0.05 eV/Å. Each method was then made self-consistent at that one structure and spin, from HSE06's orbitals. The contact term includes VASP's perturbative term for the core's polarisation at O and Sc, which VASP finds with a GGA's potential in every method. It leaves out the frozen core's polarisation at Hf. No quadrupole coupling is given for Hf, as the field gradient there depends too much on the PAW file or on spin–orbit coupling. No zero-field splitting is given, since this method can't give one for spins on heavier atoms or on separate anions. The calculation is scalar-relativistic, with no spin–orbit coupling, and so has no g shift and no orbital term. It has no vibrations either. Nuclear spins, moments and abundances are from EasySpin's table, after Stone (IAEA INDC(NDS)-0658 and 0650).", "lab_check": "For nuclei other than transition-metal guests' own, the method passed its check against 73 measured couplings of 45 centres: HSE06's median error in a coupling's size was 7%, with 65 within 30%. DD-PBE0's was 7%, r²SCAN's 10% and PBEsol's 19%. HSE06's median error in 16 measured quadrupole couplings' sizes was 8%, and 58 of 71 centres had the point group of their source's model. Signs weren't checked, and many of the measured values were read from abstracts or from others' tables. Another 8 measured centres have no finished calculation.", "known_error": "In tests in HSE06 on a few centres, the largest coupling of the atom with the most spin changed by up to 7% in a cell twice as large (5 centres, in SiC, AlN, Si₃N₄ and HfO₂), by up to 3% with a higher cutoff and finer grids (9 centres), and by under 1% when relaxed further (10). In the first two of those tests, weaker couplings changed by up to 11% and 6%. All of those were at the Γ point. For five more centres in smaller cells of InGaZnO₄, In₂O₃ and ZnO, three of them at a mean-value point, the higher cutoff and finer grids changed none by over 4%. In narrower gaps the spin reaches further, and the errors are larger: for Se⁺ in Si, in PBEsol, 512 sites on a mesh changed the nearest Si's coupling by about 20%, and a weaker one by over a factor of two. Each PAW file was tested on a few small radicals or free ions, against all-electron X2C in PySCF in the same functional, with the coupling's operator by our own code. Each isotope below has VASP's error in a for the worst test with s-like spin, and for the worst with pure p or d spin, whose a comes from polarisation alone, where there was such a test. Those errors are percentages of the all-electron HSE06 value, and a positive one lies on the side away from zero. With p or d spin, much of r²SCAN's and PBEsol's difference from HSE06 in a is this error in the core's treatment, so b and the atoms' spins compare the functionals more fairly. The field gradients weren't tested in that way. Quadrupole couplings of B, Zn, Ga, Ge and In may be somewhat off. Searching 61 defects again, with three times the random moves, found a lower state at 7 of their 183 stable charges (4%).", "definitions": "Couplings are for H = S·A·I, with the state's whole spin S, and include the sign of the isotope's magnetic moment. The isotropic part a is the contact term. The axial part b is half of the dipolar principal value of largest size, so an axial tensor has a + 2b along its axis and a − b across it. At g = 2, 28.0 MHz splits a line by 1 mT. Vzz is the electric field gradient's principal value of largest size, and η is |Vxx − Vyy|/|Vzz|. In the methods other than HSE06, b and Vzz are from the principal values whose axes lie nearest to HSE06's. An atom's spin is the net spin, in electrons, of all the space that is nearer to it than to any other atom, so a vacancy's is shared among its neighbours. The parts by angular momentum are those within its PAW sphere, which misses much of a diffuse orbital and can take in some of a neighbour's. Places are in Å from the defect's middle. They and the axes are in the Cartesian frame of the primitive cell below. A small v is a vacancy.", "notes": ["The search met a lower state, at this charge or another, in which the host had rearranged further or another defect had formed. That state wasn't taken as a start."], "structure_in_HSE06": {"in_words": "One Sc lies on a 7-fold site of Hf, with 7 O at 2.11 to 2.21 Å.", "atoms_as_element_x_y_z_spin": ["Sc 0.00 0.00 0.00 -0.02", "O 1.44 1.18 -0.98 0.00", "O 0.52 -1.45 1.46 0.00", "O 0.93 -1.52 -1.19 0.01", "O -1.00 0.81 -1.73 0.09", "O -1.81 -1.14 -0.28 0.82", "O -1.52 1.34 0.81 0.81", "O 0.93 1.12 1.66 0.00"]}, "spin_on_all_atoms_by_element": {"HSE06": {"Hf": -0.06, "O": 2.07, "Sc": -0.02}, "DD-PBE0": {"Hf": -0.06, "O": 2.07, "Sc": -0.02}, "r²SCAN": {"Hf": -0.07, "O": 2.08, "Sc": -0.02}, "PBEsol": {"Hf": -0.05, "O": 2.07, "Sc": -0.01}}, "isotopes": {"⁴⁵Sc": {"I": "7/2", "γ/2π_MHz/T": 10.359, "Q_barn": -0.22, "natural_abundance_percent": 100.0, "tests_on_radicals": {"with pure d spin": {"all_electron_a_in_HSE06_MHz": -230, "VASP's_error_percent": {"HSE06": 3, "r²SCAN": -24, "PBEsol": 4}}, "with s-like spin": {"all_electron_a_in_HSE06_MHz": 1569, "VASP's_error_percent": {"HSE06": -4, "r²SCAN": 1, "PBEsol": -4}}, "VASP's_error_in_b_in_HSE06_percent": 13}}, "¹⁷O": {"I": "5/2", "γ/2π_MHz/T": -5.774, "Q_barn": -0.0256, "natural_abundance_percent": 0.038, "tests_on_radicals": {"with s-like spin": {"all_electron_a_in_HSE06_MHz": -275, "VASP's_error_percent": {"HSE06": 3, "r²SCAN": 15, "PBEsol": 6}}, "with pure p spin": {"all_electron_a_in_HSE06_MHz": -58.8, "VASP's_error_percent": {"HSE06": 5, "r²SCAN": 69, "PBEsol": 19}}, "VASP's_error_in_b_in_HSE06_percent": 2}}, "¹⁷⁷Hf": {"I": "7/2", "γ/2π_MHz/T": 1.728, "Q_barn": 3.37, "natural_abundance_percent": 18.6, "tests_on_radicals": {"with pure d spin": "none", "with s-like spin": {"all_electron_a_in_HSE06_MHz": 511, "VASP's_error_percent": {"HSE06": 10, "r²SCAN": 10, "PBEsol": 12}}, "VASP's_error_in_b_in_HSE06_percent": -7}}}, "about_the_shells": "No symmetry was imposed on the runs. The approximate point group has those of the crystal's operations that keep the nearby atoms within 0.07 Å (0.2 Å in a flexible network, if its bonds match), and the main spins and their couplings within 15%, in HSE06 or on a mesh if one was run. Spins and tensors are averaged over it, since the supercell and its k-point often have less symmetry than the defect. Where they split like nuclei by more than that, the group found is too low. A shell is the nuclei of one element that lie about as far from the defect's middle and whose principal values match within about 5% of the largest, by symmetry or by chance. Its values are their mean, and its place, neighbours and axis are those of one of them. Only the defect's own atoms, those with the most spin and the most strongly coupled are given, and none that lies nearly as close to the defect's image in the next cell. The values are for one frozen structure, whose spin can be gathered on fewer atoms than ESR finds. A real centre that hops or tunnels between like distortions shows their average, and one on another of the host's sites may differ.", "approximate_point_group": "C1", "shells": [{"nucleus": "⁴⁵Sc", "count": 1, "role": "the defect's own", "place_Å": "0.00 0.00 0.00", "from_the_nearest_atom_with_the_most_spin_Å": 2.16, "neighbours": "7 O at 2.11 to 2.21 Å", "spin_on_each_atom": {"HSE06": -0.016, "DD-PBE0": -0.016, "r²SCAN": -0.019, "PBEsol": -0.015}, "spin_in_its_sphere_in_HSE06": {"s": -0.002, "p": -0.003, "d": -0.017}, "isotropic_a_MHz": {"HSE06": -12.0, "DD-PBE0": -11.7, "r²SCAN": -13.7, "PBEsol": -9.28}, "core's_part_of_a_in_HSE06_MHz": 1.17, "axial_b_MHz": {"HSE06": 0.5, "DD-PBE0": 0.48, "r²SCAN": 0.41, "PBEsol": 0.44}, "principal_values_in_HSE06_MHz": [-12.9, -12.1, -11.0], "quadrupole_coupling_eQVzz/h_MHz": {"HSE06": 9.43, "DD-PBE0": 9.27, "r²SCAN": 8.32, "PBEsol": 7.45}, "η_in_HSE06": 0.87}, {"nucleus": "¹⁷O", "count": 1, "role": "the one with the most spin in HSE06", "place_Å": "-1.81 -1.14 -0.28", "neighbours": "1 Sc at 2.16 Å and 2 Hf at 2.16 to 2.23 Å", "spin_on_each_atom": {"HSE06": 0.823, "DD-PBE0": 0.805, "r²SCAN": 0.708, "PBEsol": 0.543}, "spin_in_its_sphere_in_HSE06": {"s": 0.012, "p": 0.657}, "isotropic_a_MHz": {"HSE06": -22.5, "DD-PBE0": -21.1, "r²SCAN": -41.9, "PBEsol": -10.4}, "core's_part_of_a_in_HSE06_MHz": 51.7, "axial_b_MHz": {"HSE06": -61.0, "DD-PBE0": -59.9, "r²SCAN": -53.4, "PBEsol": -39.9}, "principal_values_in_HSE06_MHz": [-145, 38.6, 38.4], "axis_of_b_in_HSE06": "-0.45 0.68 0.58", "quadrupole_coupling_eQVzz/h_MHz": {"HSE06": -14.5, "DD-PBE0": -14.2, "r²SCAN": -12.4, "PBEsol": -8.85}, "η_in_HSE06": 0.11}, {"nucleus": "¹⁷O", "count": 1, "place_Å": "-1.52 1.34 0.81", "from_the_nearest_atom_with_the_most_spin_Å": 2.72, "neighbours": "2 Hf at 2.16 to 2.27 Å and 1 Sc at 2.19 Å", "spin_on_each_atom": {"HSE06": 0.806, "DD-PBE0": 0.789, "r²SCAN": 0.701, "PBEsol": 0.581}, "spin_in_its_sphere_in_HSE06": {"s": 0.012, "p": 0.656}, "isotropic_a_MHz": {"HSE06": -26.0, "DD-PBE0": -24.3, "r²SCAN": -44.5, "PBEsol": -14.3}, "core's_part_of_a_in_HSE06_MHz": 52.1, "axial_b_MHz": {"HSE06": -57.5, "DD-PBE0": -56.1, "r²SCAN": -47.7, "PBEsol": -31.0}, "principal_values_in_HSE06_MHz": [-141, 35.5, 27.4], "axis_of_b_in_HSE06": "-0.40 -0.43 0.81", "quadrupole_coupling_eQVzz/h_MHz": {"HSE06": -13.4, "DD-PBE0": -13.0, "r²SCAN": -10.7, "PBEsol": -6.4}, "η_in_HSE06": 0.11}, {"nucleus": "¹⁷O", "count": 1, "place_Å": "-1.80 0.72 3.29", "from_the_nearest_atom_with_the_most_spin_Å": 4.03, "neighbours": "3 Hf at 2.05 to 2.20 Å", "spin_on_each_atom": {"HSE06": 0.1, "DD-PBE0": 0.105, "r²SCAN": 0.12, "PBEsol": 0.125}, "spin_in_its_sphere_in_HSE06": {"s": 0.003, "p": 0.09}, "isotropic_a_MHz": {"HSE06": -9.63, "DD-PBE0": -9.22, "r²SCAN": -11.6, "PBEsol": -5.3}, "core's_part_of_a_in_HSE06_MHz": 7.25, "axial_b_MHz": {"HSE06": -8.62, "DD-PBE0": -8.96, "r²SCAN": -9.88, "PBEsol": -9.39}, "principal_values_in_HSE06_MHz": [-26.9, -1.18, -0.85], "axis_of_b_in_HSE06": "-0.12 0.06 0.99", "quadrupole_coupling_eQVzz/h_MHz": {"HSE06": -2.14, "DD-PBE0": -2.21, "r²SCAN": -2.29, "PBEsol": -2.11}, "η_in_HSE06": 0.77}, {"nucleus": "¹⁷O", "count": 1, "place_Å": "-1.00 0.81 -1.73", "from_the_nearest_atom_with_the_most_spin_Å": 2.56, "neighbours": "2 Hf at 2.04 to 2.07 Å and 1 Sc at 2.16 Å", "spin_on_each_atom": {"HSE06": 0.087, "DD-PBE0": 0.094, "r²SCAN": 0.13, "PBEsol": 0.16}, "spin_in_its_sphere_in_HSE06": {"s": 0.002, "p": 0.078}, "isotropic_a_MHz": {"HSE06": -7.15, "DD-PBE0": -7.01, "r²SCAN": -11.1, "PBEsol": -6.06}, "core's_part_of_a_in_HSE06_MHz": 6.34, "axial_b_MHz": {"HSE06": -7.41, "DD-PBE0": -7.94, "r²SCAN": -10.5, "PBEsol": -12.0}, "principal_values_in_HSE06_MHz": [-22.0, 0.48, 0.03], "axis_of_b_in_HSE06": "-0.28 0.48 0.83", "quadrupole_coupling_eQVzz/h_MHz": {"HSE06": -1.51, "DD-PBE0": -1.65, "r²SCAN": -2.33, "PBEsol": -2.7}, "η_in_HSE06": 0.81}, {"nucleus": "¹⁷O", "count": 1, "place_Å": "-1.46 -1.84 -2.80", "from_the_nearest_atom_with_the_most_spin_Å": 2.64, "neighbours": "3 Hf at 2.04 to 2.21 Å", "spin_on_each_atom": {"HSE06": 0.077, "DD-PBE0": 0.082, "r²SCAN": 0.098, "PBEsol": 0.107}, "spin_in_its_sphere_in_HSE06": {"s": 0.002, "p": 0.071}, "isotropic_a_MHz": {"HSE06": -7.59, "DD-PBE0": -7.39, "r²SCAN": -9.91, "PBEsol": -5.46}, "core's_part_of_a_in_HSE06_MHz": 5.71, "axial_b_MHz": {"HSE06": -6.5, "DD-PBE0": -6.8, "r²SCAN": -7.57, "PBEsol": -6.96}, "principal_values_in_HSE06_MHz": [-20.6, -1.55, -0.64], "axis_of_b_in_HSE06": "-0.16 -0.07 0.98", "quadrupole_coupling_eQVzz/h_MHz": {"HSE06": -1.66, "DD-PBE0": -1.71, "r²SCAN": -1.77, "PBEsol": -1.59}, "η_in_HSE06": 0.78}, {"nucleus": "¹⁷⁷Hf", "count": 1, "place_Å": "-3.16 -2.64 0.51", "from_the_nearest_atom_with_the_most_spin_Å": 2.16, "neighbours": "7 O at 2.04 to 2.24 Å", "spin_on_each_atom": {"HSE06": -0.011, "DD-PBE0": -0.011, "r²SCAN": -0.013, "PBEsol": -0.009}, "spin_in_its_sphere_in_HSE06": {"p": -0.001, "d": -0.011}, "isotropic_a_MHz": {"HSE06": -8.88, "DD-PBE0": -8.71, "r²SCAN": -8.82, "PBEsol": -6.88}, "axial_b_MHz": {"HSE06": -0.41, "DD-PBE0": -0.39, "r²SCAN": -0.32, "PBEsol": -0.2}, "principal_values_in_HSE06_MHz": [-9.69, -8.59, -8.35], "axis_of_b_in_HSE06": "0.65 0.64 -0.42"}, {"nucleus": "¹⁷O", "count": 1, "place_Å": "-1.38 -3.62 0.72", "from_the_nearest_atom_with_the_most_spin_Å": 2.71, "neighbours": "3 Hf at 2.04 to 2.14 Å", "spin_on_each_atom": {"HSE06": 0.037, "DD-PBE0": 0.04, "r²SCAN": 0.053, "PBEsol": 0.059}, "spin_in_its_sphere_in_HSE06": {"s": 0.001, "p": 0.034}, "isotropic_a_MHz": {"HSE06": -3.02, "DD-PBE0": -2.97, "r²SCAN": -4.45, "PBEsol": -2.28}, "core's_part_of_a_in_HSE06_MHz": 2.73, "axial_b_MHz": {"HSE06": -3.31, "DD-PBE0": -3.56, "r²SCAN": -4.46, "PBEsol": -4.55}, "principal_values_in_HSE06_MHz": [-9.65, 0.34, 0.25], "axis_of_b_in_HSE06": "0.20 0.80 -0.57", "quadrupole_coupling_eQVzz/h_MHz": {"HSE06": 0.65, "DD-PBE0": 0.67, "r²SCAN": 0.75, "PBEsol": 0.72}, "η_in_HSE06": 0.8}], "agreement_between_methods": {"about": "Each is against HSE06. The overlap is 1 − Σ|s − s′|/Σ(|s| + |s′|) over all atoms, and is 1 where their spins are the same. The counts and the mean are over the shells above that have a principal value of 5 MHz or more in HSE06, and the mean is of the changes' sizes, in the principal value whose axis lies nearest to that of HSE06's largest. DD-PBE0 has nearly HSE06's share of exact exchange in this host, so their agreement is little test.", "DD-PBE0": {"overlap_of_the_atoms'_spins": 0.98, "shells_with_the_same_sign_of_a": "8 of 8", "same_strongest_shell": true, "mean_change_in_the_largest_principal_value_percent": 3}, "r²SCAN": {"overlap_of_the_atoms'_spins": 0.89, "shells_with_the_same_sign_of_a": "8 of 8", "same_strongest_shell": true, "mean_change_in_the_largest_principal_value_percent": 18}, "PBEsol": {"overlap_of_the_atoms'_spins": 0.76, "shells_with_the_same_sign_of_a": "8 of 8", "same_strongest_shell": true, "mean_change_in_the_largest_principal_value_percent": 25}}, "host_crystal": {"space_group": "P2_1/c", "primitive_cell_Å": ["5.1136 0.0000 -0.0068", "0.0000 5.1816 0.0000", "-0.8647 0.0000 5.2237"], "supercell_matrix": [[-1, 2, -1], [1, 2, 1], [2, -1, -1]], "nearest_image_Å": 12.4}, "run_times": ["a rough start in PBEsol or PBEsol+U, an HSE06 relaxation, and the couplings in HSE06 and then in the three other methods, in VASP (144 atoms): 9,711 s on 16 vCPUs (AMD EPYC)."]}